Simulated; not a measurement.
{"formula": "C14H14CdN2O5S2", "space_group": "C2/c", "property": "refractive index and optical absorption", "method": {"name": "r²SCAN+rVV10 by independent particles, moved to HSE06's gap, without excitons, local fields, phonons or spin–orbit coupling", "program": "dft", "known_error": "In our tests on 54 crystals with direct gaps over 1.2 eV, it missed the refractive index measured below the gap by 3% on average, while Abbe numbers were about a quarter too high, and absorption near the edge was often only half the measured."}, "notes": ["Local fields would lower the index and the absorption most for light polarised perpendicular to its chains.", "Coordinates of k are in the reciprocal axes of the conventional cell.", "The remaining notes are on the crystal's structure and ground state.", "The gap in r²SCAN+rVV10 is typically 20 to 30% too narrow, by our tests."], "values": {"refractive_index_at_long_wavelengths": 1.79, "electronic_permittivity": 3.21, "refractive_index_at_589_nm": 1.84, "refractive_index_at_589_nm_by_polarisation": {"at 55° from c": 1.62, "along b": 1.89, "at 12° from a": 2.0}, "birefringence_at_long_wavelengths": 0.324, "birefringence_at_589_nm": 0.386, "abbe_number": 21, "onset_of_direct_absorption_at_1_per_μm_eV": 4.26, "onset_above_band_gap_eV": 0.1, "onset_of_direct_absorption_at_10_per_μm_eV": 4.37, "direct_absorption_at_589_nm_per_μm": 0, "efficiency_of_an_ideal_solar_cell_0.5_μm_thick_by_direct_absorption_percent": 0.0}, "structure": {"cell": {"a": 21.409, "b": 6.562, "c": 15.482, "beta": 133.46}, "sites": [["N", "8f", 0.0626, 0.2132, 0.1743], ["H", "8f", 0.045, 0.2496, 0.8132], ["H", "8f", 0.0616, 0.0961, 0.6505], ["H", "8f", 0.0694, 0.4746, 0.692], ["H", "8f", 0.1466, 0.0735, 0.5945], ["H", "8f", 0.154, 0.4233, 0.64], ["H", "8f", 0.2238, 0.041, 0.442], ["H", "8f", 0.255, 0.3832, 0.6442], ["Cd", "4e", 0, 0.1962, 0.25], ["C", "8f", 0.0838, 0.0495, 0.1471], ["C", "8f", 0.0876, 0.3964, 0.1695], ["C", "8f", 0.1318, 0.0616, 0.1179], ["C", "8f", 0.1354, 0.4239, 0.1404], ["C", "8f", 0.1452, 0.3831, 0.4547], ["C", "8f", 0.1601, 0.2528, 0.1159], ["C", "8f", 0.2296, 0.473, 0.5666], ["O", "4e", 0, 0.8429, 0.25], ["O", "8f", 0.086, 0.4964, 0.3713], ["O", "8f", 0.14, 0.1913, 0.4505], ["S", "8f", 0.2262, 0.2604, 0.088]], "relaxed_in": "r²SCAN+rVV10", "starting_structure": "a measured one from the Crystallography Open Database"}, "ground_state": {"method": "r²SCAN+rVV10", "program": "dft", "energy_above_hull_meV_per_atom": 204, "magnetic_order": "none"}, "notes_on_the_results": {"notes": ["Every transition is moved up by 0.81 eV, which makes the least direct gap 4.17 eV, as in HSE06. That is also its band gap, to within 0.02 eV.", "The transition across r²SCAN+rVV10's least direct gap, at the zone-boundary point k = (1, 0, 0), is forbidden or nearly so: its Kane energy 2|p|²/m is under 0.01 eV. The first transition at that point whose mean Kane energy is 1 eV or more lies 0.22 eV higher.", "Some polarisation reaches 1 per μm at 4.25 eV, and at 4.38 eV all of them do, a spread of 0.13 eV. The first polarisation lies along b and the last nearly perpendicular to the ab plane, 90° apart.", "Up to 11 eV, the mean ε₂, smoothed by 0.1 eV, has peaks of 5.2 at 4.5 eV, 2.3 at 6.2 eV, 2.3 at 7.2 eV and 2.2 at 10.0 eV.", "The onsets share the error of HSE06's gap. In our tests on crystals other than halides to which it gave 4 to 6 eV, HSE06 missed 14 measured band gaps by 0.4 eV on average, nearly always too narrow, and 28 edges of absorption by as much, either way."]}, "run_times": {"this_property": ["HSE06 single point with band energies (76 atoms, 12 k-points, bands at 5 k-points): 35 s on 32 vCPUs (AMD EPYC).", "r²SCAN+rVV10 single point with independent-particle optics (76 atoms, 24 k-points, 330 bands, k·p interpolation between the k-points): 73 s on 16 vCPUs (AMD EPYC).", "r²SCAN+rVV10 single point with independent-particle optics (76 atoms, 24 k-points, 1 k-point for the optics, 108 empty bands): 41 s on 16 vCPUs (AMD EPYC).", "Together these used 49 vCPU-minutes."]}}